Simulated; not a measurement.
{"material": "amorphous Ti₀.₇Al₀.₃O₁.₈₅ on InGaP₂", "family": "amorphous insulators on silicon, germanium and other cubic channels", "design": {"channel": "InGaP2", "host": "Ti", "guest": "Al", "share": 0.3, "nitrogen": 0}, "what": "one periodic stack of amorphous Ti₀.₇Al₀.₃O₁.₈₅ and InGaP₂(001), with two interfaces", "formula": "Al14Ga24In24Ti33O99P40", "method": "A stack is periodic, with two abrupt interfaces on InGaP₂(001), and has no native oxide, interlayer, hydrogen or fixed charge. Both of the channel's faces end in Ga and In. The insulator has just enough extra anions to take the electrons of the faces' cut bonds. The channel is an unstrained, ordered cell of eight atoms, and not a random alloy. The insulator was melted and quenched between the faces by the learned potential PET-MAD, with every mass set to 25 u, under restraints that keep the channel whole, its back bonds free of anions, the anions apart and the film unpolarised. Then r²SCAN relaxed it for up to about eight steps at one k-point, with the channel's inner planes held, and lined up the two sides by the potentials at their atoms. The insulator's edges are medians over 6 cells of the glass alone, which PET-MAD quenched and r²SCAN relaxed. They are from PBE0 with 1/ε∞ of exact exchange, in one snapshot of PET-MAD's zero-point and 300 K vibrations. The channel's edges are HSE06's at r²SCAN's lattice, with the valence edge raised as spin–orbit coupling raises r²SCAN's. The code is our DFT code, but for the channel's lattice and spin–orbit shift and the glass's ε∞, which are VASP's.", "check_against_measurements": {"summary": "This method failed its check, against internal photoemission from one group on 12 channels and photoemission from seven groups on silicon. Between channels, a change in the insulator's conduction edge over the channel's valence edge was 0.68 eV off (root mean square), where 0.5 was allowed and predicting no change gives 0.70. A change of insulator was 0.69 eV off for electrons, against 0.64, and 0.87 for holes, against 0.92. Without silica, both were about twice as far off as predicting no change. Against internal photoemission, the conduction edges of insulators other than silica lay 0.5 eV too low on silicon, on average, and 0.5 eV too high on germanium. Barriers for holes were 0.7 eV too high on average, and Al₂O₃'s and HfO₂'s on silicon 0.9 to 2.3 eV too high. Nine of the alloy channels weren't compared, SiGe among them. The channel's gap, which the barrier for electrons subtracts, is unchecked, as are the density, the permittivity and the bonds.", "properties": {}}, "caveats": ["The potential feels no long-range field, and it sets where the ions near the interface end up, and so the interface's dipole. Melting eight pairs again in r²SCAN moved their mean barriers by up to 0.7 eV, and the standard errors leave that out.", "A stack has a gap if r²SCAN gives it over 0.3 eV at its one k-point. The others are averaged in, and the mean is unsound if they are the majority.", "By our own rule, a cell is partly crystallised if its cations' strongest Bragg peak is over half a perfect crystal's. Glassy ones have 0.15 to 0.4 of it, and some lie between.", "The hybrid's gaps of these glasses can miss those of real films by about 2 eV either way. Silica's is 9.9 eV against a measured 8.9 (Afanas'ev and Stesmans, 2000)."], "this_stack": {"electron_barrier_ev": 0.812, "hole_barrier_ev": 2.737, "r2scan_gap_at_one_k_point_ev": 1.431}, "mean_of_all_stacks": {"electron_barrier_ev": 0.91, "hole_barrier_ev": 2.639, "percent_with_a_gap": 100.0}, "partly_crystallised": false, "strongest_bragg_peak_of_the_cations": 0.237, "mean_atom_of_the_channel_faces": {"bonds_to_insulator_anions": 2.188, "bonds_to_insulator_cations": 0.312, "bonds_along_the_face": 0.0, "share_with_under_four_bonds": 0.062}, "largest_force_left_ev_angstrom": 0.108, "quench_ps": 13.8, "structure_from_learned_potential": {"lattice_angstrom": [[11.355, 0.0, 0.0], [0.0, 11.355, 0.0], [0.0, 0.0, 30.614]], "sites_fractional": [["Ga", 0.0119, 0.9877, 0.4434], ["In", 0.2312, 0.2349, 0.4586], ["Ga", 0.0114, 0.5075, 0.4616], ["In", 0.2356, 0.7211, 0.4794], ["Ga", 0.5067, 0.0138, 0.4706], ["In", 0.7716, 0.2212, 0.484], ["Ga", 0.5012, 0.5, 0.4474], ["In", 0.7835, 0.7716, 0.4652], ["P", 0.1134, 0.3738, 0.4148], ["P", 0.3975, 0.1329, 0.4187], ["P", 0.1356, 0.8515, 0.4122], ["P", 0.3793, 0.6387, 0.4168], ["P", 0.6308, 0.3613, 0.4211], ["P", 0.8819, 0.131, 0.4172], ["P", 0.6125, 0.8722, 0.4234], ["P", 0.8929, 0.633, 0.4155], ["Ga", 0.9982, 0.2502, 0.3698], ["In", 0.2581, 0.0022, 0.3723], ["Ga", 0.0041, 0.7501, 0.3683], ["In", 0.2518, 0.5029, 0.371], ["Ga", 0.5068, 0.2559, 0.3711], ["In", 0.7441, 0.9986, 0.373], ["Ga", 0.5025, 0.754, 0.3713], ["In", 0.7522, 0.5013, 0.3731], ["P", 0.1144, 0.125, 0.3245], ["P", 0.3856, 0.375, 0.3245], ["P", 0.1144, 0.625, 0.3245], ["P", 0.3856, 0.875, 0.3245], ["P", 0.6144, 0.125, 0.3245], ["P", 0.8856, 0.375, 0.3245], ["P", 0.6144, 0.625, 0.3245], ["P", 0.8856, 0.875, 0.3245], ["Ga", 0.0, 0.0, 0.2782], ["In", 0.25, 0.25, 0.2782], ["Ga", 0.0, 0.5, 0.2782], ["In", 0.25, 0.75, 0.2782], ["Ga", 0.5, 0.0, 0.2782], ["In", 0.75, 0.25, 0.2782], ["Ga", 0.5, 0.5, 0.2782], ["In", 0.75, 0.75, 0.2782], ["P", 0.1144, 0.375, 0.2318], ["P", 0.3856, 0.125, 0.2318], ["P", 0.1144, 0.875, 0.2318], ["P", 0.3856, 0.625, 0.2318], ["P", 0.6144, 0.375, 0.2318], ["P", 0.8856, 0.125, 0.2318], ["P", 0.6144, 0.875, 0.2318], ["P", 0.8856, 0.625, 0.2318], ["Ga", 0.0, 0.25, 0.1854], ["In", 0.25, 0.0, 0.1854], ["Ga", 0.0, 0.75, 0.1854], ["In", 0.25, 0.5, 0.1854], ["Ga", 0.5, 0.25, 0.1854], ["In", 0.75, 0.0, 0.1854], ["Ga", 0.5, 0.75, 0.1854], ["In", 0.75, 0.5, 0.1854], ["P", 0.1144, 0.125, 0.1391], ["P", 0.3856, 0.375, 0.1391], ["P", 0.1144, 0.625, 0.1391], ["P", 0.3856, 0.875, 0.1391], ["P", 0.6144, 0.125, 0.1391], ["P", 0.8856, 0.375, 0.1391], ["P", 0.6144, 0.625, 0.1391], ["P", 0.8856, 0.875, 0.1391], ["Ga", 0.002, 0.9977, 0.092], ["In", 0.2542, 0.2471, 0.0937], ["Ga", 0.0023, 0.4963, 0.0947], ["In", 0.2526, 0.7479, 0.0905], ["Ga", 0.4994, 0.9985, 0.0952], ["In", 0.7471, 0.2557, 0.0918], ["Ga", 0.5004, 0.503, 0.0896], ["In", 0.7521, 0.7474, 0.0911], ["P", 0.1285, 0.3832, 0.0492], ["P", 0.3916, 0.1236, 0.0492], ["P", 0.1171, 0.8759, 0.0434], ["P", 0.3863, 0.6282, 0.0389], ["P", 0.614, 0.3798, 0.0417], ["P", 0.8905, 0.1277, 0.0461], ["P", 0.611, 0.8782, 0.0483], ["P", 0.8822, 0.6071, 0.0491], ["Ga", 0.006, 0.2673, 0.0073], ["In", 0.2694, 0.9939, 0.0013], ["Ga", 0.0006, 0.7294, 0.0062], ["In", 0.2431, 0.507, 0.9929], ["Ga", 0.4953, 0.2485, 0.9987], ["In", 0.7118, 0.0397, 0.0086], ["Ga", 0.493, 0.7753, 0.9957], ["In", 0.7736, 0.4765, 0.9939], ["O", 0.8031, 0.9297, 0.7645], ["Ti", 0.7538, 0.6908, 0.5596], ["O", 0.8831, 0.9456, 0.5844], ["Al", 0.4722, 0.4732, 0.76], ["O", 0.2218, 0.1817, 0.617], ["O", 0.1752, 0.152, 0.7973], ["Ti", 0.9086, 0.6564, 0.7314], ["Ti", 0.6678, 0.5826, 0.7034], ["O", 0.1702, 0.735, 0.7382], ["O", 0.2353, 0.2046, 0.5262], ["O", 0.3486, 0.5579, 0.76], ["O", 0.5787, 0.2099, 0.8795], ["O", 0.1946, 0.4508, 0.932], ["O", 0.9475, 0.7257, 0.5482], ["O", 0.5983, 0.6671, 0.5705], ["O", 0.5793, 0.9193, 0.7023], ["O", 0.6643, 0.3028, 0.6272], ["O", 0.0609, 0.8618, 0.8318], ["O", 0.807, 0.5381, 0.7611], ["Ti", 0.407, 0.871, 0.5583], ["O", 0.6368, 0.6303, 0.8489], ["O", 0.3736, 0.7829, 0.7044], ["O", 0.9971, 0.922, 0.9174], ["O", 0.0359, 0.16, 0.7349], ["Ti", 0.7342, 0.0436, 0.8069], ["O", 0.7503, 0.0392, 0.8657], ["O", 0.8762, 0.8157, 0.9856], ["O", 0.5851, 0.5831, 0.7555], ["O", 0.5502, 0.4184, 0.807], ["O", 0.704, 0.3473, 0.5297], ["Ti", 0.2519, 0.2515, 0.9332], ["O", 0.8233, 0.2385, 0.7078], ["Ti", 0.1522, 0.01, 0.6212], ["Al", 0.467, 0.9171, 0.8284], ["O", 0.9101, 0.3626, 0.9742], ["O", 0.9369, 0.3337, 0.7758], ["Ti", 0.5869, 0.2952, 0.68], ["O", 0.0871, 0.95, 0.7432], ["O", 0.2295, 0.9612, 0.6734], ["O", 0.4661, 0.5121, 0.5038], ["O", 0.0483, 0.5494, 0.6331], ["O", 0.0873, 0.6276, 0.9714], ["O", 0.1283, 0.583, 0.4891], ["Ti", 0.9767, 0.9218, 0.7834], ["O", 0.8208, 0.2324, 0.9126], ["O", 0.4602, 0.034, 0.648], ["O", 0.032, 0.5334, 0.8164], ["Ti", 0.9597, 0.1926, 0.6863], ["Al", 0.9437, 0.1097, 0.5781], ["O", 0.9903, 0.3502, 0.6806], ["Al", 0.2097, 0.5431, 0.6192], ["O", 0.0016, 0.2564, 0.5744], ["O", 0.8294, 0.7261, 0.6199], ["O", 0.2384, 0.8532, 0.9048], ["O", 0.3993, 0.8906, 0.9708], ["Ti", 0.3887, 0.1434, 0.6118], ["O", 0.222, 0.6869, 0.6527], ["Al", 0.8965, 0.5782, 0.626], ["O", 0.4232, 0.2148, 0.8034], ["Ti", 0.3181, 0.7099, 0.7687], ["Ti", 0.2136, 0.0215, 0.5207], ["O", 0.1562, 0.8609, 0.5196], ["O", 0.5464, 0.6189, 0.6685], ["Ti", 0.4664, 0.5845, 0.5559], ["O", 0.826, 0.1179, 0.5392], ["O", 0.7834, 0.944, 0.6713], ["Ti", 0.5628, 0.256, 0.8228], ["O", 0.2298, 0.6867, 0.8188], ["O", 0.2945, 0.9943, 0.5825], ["Ti", 0.5939, 0.3136, 0.5749], ["O", 0.8323, 0.5398, 0.6772], ["O", 0.9722, 0.4561, 0.8968], ["O", 0.3535, 0.0183, 0.8495], ["O", 0.4297, 0.8135, 0.6172], ["O", 0.0695, 0.8713, 0.6241], ["Al", 0.8053, 0.4681, 0.5267], ["O", 0.7411, 0.8363, 0.5313], ["Ti", 0.962, 0.3014, 0.9154], ["Al", 0.0821, 0.4725, 0.6825], ["O", 0.3572, 0.5872, 0.6046], ["O", 0.4874, 0.8732, 0.8838], ["O", 0.4223, 0.8066, 0.7925], ["Ti", 0.6972, 0.1344, 0.9099], ["Ti", 0.364, 0.9405, 0.9094], ["O", 0.6114, 0.1623, 0.9704], ["Ti", 0.6709, 0.6592, 0.9093], ["O", 0.9952, 0.0923, 0.6378], ["O", 0.0683, 0.6824, 0.8838], ["Ti", 0.9358, 0.4167, 0.8311], ["O", 0.7501, 0.7256, 0.7157], ["Ti", 0.0771, 0.6859, 0.8203], ["O", 0.8244, 0.5289, 0.5792], ["Al", 0.0953, 0.8397, 0.8879], ["Ti", 0.6785, 0.5309, 0.8081], ["Ti", 0.2005, 0.0909, 0.7399], ["O", 0.0833, 0.2308, 0.9508], ["O", 0.7532, 0.6082, 0.5064], ["O", 0.1337, 0.0721, 0.4711], ["O", 0.2719, 0.2492, 0.877], ["Ti", 0.8525, 0.8783, 0.9328], ["O", 0.4796, 0.193, 0.5685], ["O", 0.4543, 0.3711, 0.718], ["Al", 0.6272, 0.0236, 0.6588], ["O", 0.683, 0.409, 0.7103], ["Al", 0.722, 0.8762, 0.7202], ["O", 0.3741, 0.7283, 0.5308], ["O", 0.5918, 0.9802, 0.8046], ["O", 0.6895, 0.1953, 0.7947], ["O", 0.6369, 0.0827, 0.4978], ["Al", 0.3281, 0.3313, 0.6871], ["O", 0.5745, 0.7089, 0.9521], ["O", 0.0168, 0.5385, 0.7269], ["O", 0.6175, 0.1505, 0.6926], ["O", 0.2307, 0.446, 0.6698], ["O", 0.7925, 0.7602, 0.9005], ["O", 0.73, 0.531, 0.9336], ["O", 0.9501, 0.7431, 0.7783], ["Ti", 0.7047, 0.9959, 0.5498], ["O", 0.2907, 0.0893, 0.9416], ["O", 0.2471, 0.2147, 0.7092], ["O", 0.9991, 0.2699, 0.8518], ["O", 0.9266, 0.8997, 0.4846], ["O", 0.5194, 0.4442, 0.5816], ["Ti", 0.8971, 0.8638, 0.6384], ["O", 0.3674, 0.3149, 0.97], ["O", 0.3621, 0.971, 0.5008], ["O", 0.1952, 0.4292, 0.5794], ["Al", 0.013, 0.1975, 0.7962], ["Al", 0.3036, 0.1569, 0.8323], ["O", 0.9077, 0.4097, 0.491], ["O", 0.7787, 0.4352, 0.838], ["Ti", 0.9937, 0.8653, 0.5393], ["Ti", 0.8556, 0.3977, 0.7228], ["O", 0.4277, 0.2716, 0.6479], ["Ti", 0.1558, 0.2811, 0.5725], ["O", 0.7465, 0.9979, 0.9452], ["O", 0.9316, 0.0661, 0.8055], ["Ti", 0.4105, 0.9393, 0.6989], ["O", 0.0773, 0.0341, 0.5607], ["O", 0.6696, 0.0384, 0.6037], ["O", 0.9765, 0.7709, 0.6876], ["Ti", 0.4023, 0.6931, 0.6508], ["Al", 0.0815, 0.5561, 0.9189], ["O", 0.348, 0.0142, 0.7441], ["Ti", 0.1457, 0.8006, 0.6873], ["O", 0.5439, 0.9249, 0.5466]]}, "structure_after_r2scan": {"lattice_angstrom": [[11.355, 0.0, 0.0], [0.0, 11.355, 0.0], [0.0, 0.0, 30.614]], "sites_fractional": [["Ga", 0.0068, 0.9848, 0.4441], ["In", 0.2278, 0.233, 0.4594], ["Ga", 0.0086, 0.5052, 0.4629], ["In", 0.2303, 0.7192, 0.4785], ["Ga", 0.5002, 0.0118, 0.47], ["In", 0.762, 0.2177, 0.4833], ["Ga", 0.5008, 0.4992, 0.4464], ["In", 0.7797, 0.771, 0.466], ["P", 0.1104, 0.3722, 0.4154], ["P", 0.3943, 0.134, 0.4188], ["P", 0.1319, 0.8495, 0.4128], ["P", 0.3788, 0.6389, 0.4166], ["P", 0.6292, 0.3583, 0.4211], ["P", 0.8794, 0.1297, 0.4177], ["P", 0.6085, 0.8699, 0.4236], ["P", 0.8917, 0.6324, 0.4166], ["Ga", 0.9967, 0.2485, 0.3699], ["In", 0.2555, 0.0005, 0.3727], ["Ga", 0.0018, 0.7478, 0.3683], ["In", 0.2504, 0.501, 0.3714], ["Ga", 0.5055, 0.2546, 0.3707], ["In", 0.7422, 0.9963, 0.3734], ["Ga", 0.5015, 0.7529, 0.3708], ["In", 0.7516, 0.5006, 0.3735], ["P", 0.1144, 0.125, 0.3245], ["P", 0.3856, 0.375, 0.3245], ["P", 0.1144, 0.625, 0.3245], ["P", 0.3856, 0.875, 0.3245], ["P", 0.6144, 0.125, 0.3245], ["P", 0.8856, 0.375, 0.3245], ["P", 0.6144, 0.625, 0.3245], ["P", 0.8856, 0.875, 0.3245], ["Ga", 0.0, 0.0, 0.2782], ["In", 0.25, 0.25, 0.2782], ["Ga", 0.0, 0.5, 0.2782], ["In", 0.25, 0.75, 0.2782], ["Ga", 0.5, 0.0, 0.2782], ["In", 0.75, 0.25, 0.2782], ["Ga", 0.5, 0.5, 0.2782], ["In", 0.75, 0.75, 0.2782], ["P", 0.1144, 0.375, 0.2318], ["P", 0.3856, 0.125, 0.2318], ["P", 0.1144, 0.875, 0.2318], ["P", 0.3856, 0.625, 0.2318], ["P", 0.6144, 0.375, 0.2318], ["P", 0.8856, 0.125, 0.2318], ["P", 0.6144, 0.875, 0.2318], ["P", 0.8856, 0.625, 0.2318], ["Ga", 0.0, 0.25, 0.1854], ["In", 0.25, 0.0, 0.1854], ["Ga", 0.0, 0.75, 0.1854], ["In", 0.25, 0.5, 0.1854], ["Ga", 0.5, 0.25, 0.1854], ["In", 0.75, 0.0, 0.1854], ["Ga", 0.5, 0.75, 0.1854], ["In", 0.75, 0.5, 0.1854], ["P", 0.1144, 0.125, 0.1391], ["P", 0.3856, 0.375, 0.1391], ["P", 0.1144, 0.625, 0.1391], ["P", 0.3856, 0.875, 0.1391], ["P", 0.6144, 0.125, 0.1391], ["P", 0.8856, 0.375, 0.1391], ["P", 0.6144, 0.625, 0.1391], ["P", 0.8856, 0.875, 0.1391], ["Ga", 0.9993, 0.9991, 0.0925], ["In", 0.2519, 0.2491, 0.0942], ["Ga", 0.0008, 0.4972, 0.0951], ["In", 0.2504, 0.7495, 0.0903], ["Ga", 0.498, 0.9994, 0.0951], ["In", 0.7454, 0.2574, 0.0919], ["Ga", 0.4984, 0.5045, 0.0898], ["In", 0.7493, 0.7503, 0.0915], ["P", 0.1248, 0.3835, 0.0493], ["P", 0.3877, 0.1239, 0.0495], ["P", 0.1112, 0.8762, 0.0435], ["P", 0.3832, 0.6286, 0.0385], ["P", 0.6099, 0.3808, 0.0415], ["P", 0.8854, 0.1272, 0.0461], ["P", 0.6078, 0.8795, 0.0477], ["P", 0.8779, 0.607, 0.0503], ["Ga", 0.9997, 0.2675, 0.0083], ["In", 0.2622, 0.9959, 0.0021], ["Ga", 0.9932, 0.7304, 0.0072], ["In", 0.2389, 0.505, 0.9931], ["Ga", 0.4865, 0.2509, 0.9993], ["In", 0.7043, 0.0449, 0.0084], ["Ga", 0.4879, 0.7778, 0.9956], ["In", 0.7678, 0.4812, 0.9942], ["O", 0.7893, 0.9351, 0.7649], ["Ti", 0.7433, 0.6863, 0.5591], ["O", 0.8707, 0.9454, 0.5842], ["Al", 0.4577, 0.4773, 0.7587], ["O", 0.2103, 0.177, 0.6175], ["O", 0.1643, 0.1597, 0.8008], ["Ti", 0.9003, 0.6574, 0.7322], ["Ti", 0.6613, 0.5827, 0.7033], ["O", 0.1686, 0.7621, 0.7332], ["O", 0.2261, 0.2005, 0.5271], ["O", 0.334, 0.562, 0.7575], ["O", 0.5669, 0.2229, 0.8808], ["O", 0.1815, 0.4491, 0.9326], ["O", 0.938, 0.7215, 0.5479], ["O", 0.5874, 0.6613, 0.5697], ["O", 0.569, 0.9215, 0.7026], ["O", 0.6531, 0.3048, 0.6271], ["O", 0.0401, 0.8646, 0.8365], ["O", 0.7969, 0.5392, 0.7608], ["Ti", 0.4006, 0.8687, 0.5581], ["O", 0.6292, 0.6349, 0.8486], ["O", 0.3784, 0.7738, 0.7034], ["O", 0.9937, 0.9218, 0.9234], ["O", 0.0261, 0.1663, 0.7372], ["Ti", 0.7144, 0.0478, 0.8062], ["O", 0.7294, 0.0441, 0.8649], ["O", 0.8625, 0.8107, 0.987], ["O", 0.5736, 0.5838, 0.7543], ["O", 0.5325, 0.4254, 0.8067], ["O", 0.6959, 0.3445, 0.5299], ["Ti", 0.2419, 0.2544, 0.935], ["O", 0.8172, 0.2327, 0.7069], ["Ti", 0.1426, 0.0082, 0.6201], ["Al", 0.4504, 0.9203, 0.8286], ["O", 0.9031, 0.364, 0.9755], ["O", 0.9197, 0.3358, 0.7771], ["Ti", 0.5734, 0.2969, 0.679], ["O", 0.0765, 0.9632, 0.7509], ["O", 0.2196, 0.9457, 0.6693], ["O", 0.4545, 0.5083, 0.5018], ["O", 0.0386, 0.5483, 0.6332], ["O", 0.0792, 0.6274, 0.9727], ["O", 0.1269, 0.579, 0.4905], ["Ti", 0.9611, 0.9287, 0.7871], ["O", 0.8103, 0.2369, 0.9126], ["O", 0.45, 0.0316, 0.6475], ["O", 0.9979, 0.5417, 0.8178], ["Ti", 0.9572, 0.1944, 0.6869], ["Al", 0.9328, 0.1061, 0.5788], ["O", 0.9798, 0.356, 0.6854], ["Al", 0.2015, 0.5362, 0.6185], ["O", 0.9895, 0.2535, 0.5781], ["O", 0.8169, 0.7227, 0.6198], ["O", 0.2309, 0.853, 0.9056], ["O", 0.3921, 0.893, 0.9715], ["Ti", 0.3789, 0.1401, 0.6109], ["O", 0.217, 0.6786, 0.6512], ["Al", 0.8863, 0.5759, 0.6262], ["O", 0.4117, 0.2175, 0.8049], ["Ti", 0.3017, 0.7142, 0.7664], ["Ti", 0.2066, 0.0171, 0.5203], ["O", 0.1493, 0.8587, 0.5206], ["O", 0.5428, 0.6108, 0.6664], ["Ti", 0.4561, 0.5798, 0.554], ["O", 0.8172, 0.1174, 0.5393], ["O", 0.7711, 0.9429, 0.6711], ["Ti", 0.5507, 0.2644, 0.8237], ["O", 0.2027, 0.6835, 0.8139], ["O", 0.2863, 0.9924, 0.5822], ["Ti", 0.5845, 0.3099, 0.5741], ["O", 0.8271, 0.5393, 0.6788], ["O", 0.958, 0.4591, 0.8979], ["O", 0.3399, 0.0218, 0.8505], ["O", 0.4218, 0.8103, 0.6172], ["O", 0.0561, 0.8667, 0.6204], ["Al", 0.799, 0.4638, 0.5272], ["O", 0.7325, 0.8323, 0.5316], ["Ti", 0.9522, 0.3047, 0.9174], ["Al", 0.0734, 0.4771, 0.6837], ["O", 0.3487, 0.5818, 0.6034], ["O", 0.4774, 0.8785, 0.8838], ["O", 0.4013, 0.8072, 0.7947], ["Ti", 0.6846, 0.1405, 0.9097], ["Ti", 0.3553, 0.9428, 0.9109], ["O", 0.6001, 0.1636, 0.9696], ["Ti", 0.6673, 0.6657, 0.9089], ["O", 0.988, 0.0869, 0.6393], ["O", 0.0591, 0.6832, 0.8864], ["Ti", 0.9146, 0.4174, 0.8334], ["O", 0.7395, 0.727, 0.716], ["Ti", 0.0533, 0.6908, 0.8229], ["O", 0.8146, 0.525, 0.5798], ["Al", 0.086, 0.84, 0.8913], ["Ti", 0.6645, 0.5343, 0.8078], ["Ti", 0.1899, 0.0937, 0.7449], ["O", 0.0742, 0.23, 0.9516], ["O", 0.7451, 0.6035, 0.5066], ["O", 0.1307, 0.0694, 0.4707], ["O", 0.2636, 0.2562, 0.879], ["Ti", 0.8456, 0.8807, 0.9353], ["O", 0.4711, 0.1884, 0.5679], ["O", 0.4417, 0.3732, 0.7172], ["Al", 0.617, 0.0249, 0.659], ["O", 0.6733, 0.4062, 0.7107], ["Al", 0.711, 0.8775, 0.7204], ["O", 0.3667, 0.7265, 0.5307], ["O", 0.5733, 0.9821, 0.8032], ["O", 0.6724, 0.2, 0.7935], ["O", 0.6298, 0.0781, 0.4984], ["Al", 0.3158, 0.3274, 0.6873], ["O", 0.5695, 0.7152, 0.951], ["O", 0.0225, 0.5578, 0.7273], ["O", 0.606, 0.1532, 0.6921], ["O", 0.2191, 0.4413, 0.6692], ["O", 0.7864, 0.7698, 0.8991], ["O", 0.7298, 0.5398, 0.9334], ["O", 0.9398, 0.7507, 0.7779], ["Ti", 0.6982, 0.9943, 0.5507], ["O", 0.2819, 0.0925, 0.9427], ["O", 0.2352, 0.2133, 0.7106], ["O", 0.9881, 0.2749, 0.8526], ["O", 0.9219, 0.899, 0.4862], ["O", 0.5048, 0.4372, 0.5797], ["Ti", 0.884, 0.8608, 0.6384], ["O", 0.3562, 0.3197, 0.9723], ["O", 0.357, 0.9688, 0.5012], ["O", 0.1851, 0.4232, 0.5791], ["Al", 1.0, 0.2022, 0.7981], ["Al", 0.2936, 0.1627, 0.8352], ["O", 0.9044, 0.4083, 0.4923], ["O", 0.7563, 0.43, 0.8379], ["Ti", 0.9867, 0.8612, 0.5408], ["Ti", 0.8405, 0.3918, 0.7237], ["O", 0.4145, 0.2682, 0.6478], ["Ti", 0.1439, 0.2757, 0.5728], ["O", 0.7445, 0.0054, 0.9451], ["O", 0.9151, 0.0735, 0.8076], ["Ti", 0.3992, 0.9325, 0.6969], ["O", 0.0679, 0.0341, 0.5606], ["O", 0.6612, 0.0424, 0.6041], ["O", 0.9631, 0.7749, 0.6862], ["Ti", 0.3987, 0.6864, 0.6494], ["Al", 0.0697, 0.556, 0.9207], ["O", 0.3315, 0.0071, 0.7417], ["Ti", 0.1331, 0.794, 0.6794], ["O", 0.5386, 0.9213, 0.5483]]}, "definitions": "The barrier for holes is the channel's valence edge less the insulator's, and that for electrons is the insulator's conduction edge less the channel's. By our own rule, the glass's valence edge passes over one filled level for every 20 anions, which in oxides usually puts it 0.2 to 0.7 eV under the highest, and with nitrogen can put it further. Its conduction edge passes over up to as many empty levels that are spread over fewer than ten atoms.", "run_times": ["r²SCAN and HSE06 on the channel's crystal in our DFT code (8 atoms): 85 s on 16 vCPUs (Intel Xeon).", "melt, quench and vibrations of the glass with PET-MAD, 6 runs (114 atoms): 1,011 to 3,259 s each on 4 vCPUs (AMD EPYC, Intel Xeon).", "r²SCAN relaxation of the glass in our DFT code, 6 runs (114 atoms): 155 to 1,145 s each on 16 vCPUs (AMD EPYC, Intel Xeon).", "levels of the glass in our DFT code, once with HSE06 and twice with dielectric-dependent PBE0, 6 runs (114 atoms): 428 to 789 s each on 16 vCPUs (AMD EPYC, Intel Xeon).", "melt and quench of the insulator on the channel with PET-MAD, 10 runs (234 atoms): 508 to 1,256 s each on 16 vCPUs (AMD EPYC, Intel Xeon).", "r²SCAN relaxation of the stack in our DFT code, 10 runs (234 atoms): 165 to 894 s each on 16 vCPUs (AMD EPYC, Intel Xeon)."]}